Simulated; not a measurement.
{"formula": "W4Mo5", "space_group": "I4/mmm", "property": "electric field gradients and quadrupole couplings", "method": {"name": "r²SCAN", "program": "dft", "known_error": "In our tests on 74 crystals, 83 quadrupole couplings of various elements lay typically 10% from the measured ones, and within 25% four times in five, though small ones can be far off."}, "notes": ["The gradients are for atoms at rest. Vzz is the tensor's principal value of largest size. A coupling is the size of eQVzz/h, for the isotope's tabulated quadrupole moment Q (Stone, IAEA, INDC(NDS)-0833, 2021). A site's number counts its element's sites in the structure's order.", "Spin–orbit coupling is left out, which can move the gradients at and beside W. In our tests it moved some heavy elements' by next to nothing, and Bi's in Bi₂Se₃ by over half.", "We haven't compared a gradient at W with measurement, so the known error doesn't cover it."], "caution": "Some of these results are doubtful; see the notes after them.", "values": {"sites": {"W": {"Vzz_1e21_V_per_m2": -1.64, "asymmetry": 0.2}, "Mo1": {"Vzz_1e21_V_per_m2": -0.68, "asymmetry": 0.0, "Vzz_axis": "along c", "isotope": "95Mo", "quadrupole_coupling_size_MHz": 0.359, "highest_NQR_line_MHz": 0.108}, "Mo2": {"Vzz_1e21_V_per_m2": 0.74, "asymmetry": 0.55, "Vzz_axis": "at right angles to c", "isotope": "95Mo", "quadrupole_coupling_size_MHz": 0.395, "highest_NQR_line_MHz": 0.113}}}, "structure": {"cell": {"a": 9.476, "c": 3.157}, "sites": [["W", "8h", 0.3333, 0.3333, 0], ["Mo", "2a", 0, 0, 0], ["Mo", "8i", 0.3333, 0, 0]], "relaxed_in": "r²SCAN", "starting_structure": "a calculated one from the Alexandria database"}, "ground_state": {"method": "r²SCAN", "program": "dft", "energy_above_hull_meV_per_atom": 10, "magnetic_order": "none"}, "notes_on_the_results": {"notes": ["At Mo1, a coarser mesh of k-points changes the gradient by 21%.", "At Mo2, a coarser mesh of k-points changes the gradient by 13%.", "By Löwdin's projections, Mo1's d orbitals hold 5.32 electrons, and dxy + dx²−y² − (dxz + dyz)/2 − dz² is 0.00, with z along the axis of Vzz; Mo2's d orbitals hold 5.27 electrons, and dxy + dx²−y² − (dxz + dyz)/2 − dz² is +0.02, with z along the axis of Vzz. These counts move charge from anions to cations, so they compare only between sites with like neighbours, and to about 0.03 electron. A positive imbalance makes Vzz more positive, but uneven p orbitals, which aren't counted, often outweigh it.", "At W, a coarser mesh of k-points may change the gradient by up to a quarter, or by 0.04 × 10²¹ V/m² where it is small."]}, "run_times": {"this_property": ["r²SCAN single point with electric field gradients (9 atoms, 2,592 k-points): 14 s on 16 vCPUs (AMD EPYC).", "r²SCAN single point with electric field gradients (9 atoms, 1,280 k-points): 20 s on 4 vCPUs (AMD EPYC).", "r²SCAN single point (9 atoms, 648 k-points): 12 s on 4 vCPUs (AMD EPYC).", "Together these used 5.9 vCPU-minutes."]}}